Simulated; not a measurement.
{"formula": "MgCoMnO4", "space_group": "P2/m", "property": "electronic permittivity and Born charges", "method": {"name": "HSE06 perturbation theory, with the ions held, on the structure from r²SCAN+U (U = 2.3 eV on Co and 1.7 eV on Mn), in its magnetic order", "program": "dft", "known_error": "In our tests of HSE06 on 15 magnetic insulators, beside four in which it gave no value or didn't finish, the electronic permittivity was typically 6% from the measured one, and no crystal's mean error was much over 10%, except in two compounds of Eu, whose values were 20 and 51% too high."}, "notes": ["The indices and the reflectance, at normal incidence, hold well below the gap and above the vibrations, and the polarisability is by Clausius and Mossotti's relation. A single permittivity is a mean over directions, and the single index and the reflectance follow from the mean electronic permittivity. The principal indices are listed lowest first, and the birefringence is their spread.", "Tensors have x along a and y in the plane of a and b, and a Born tensor is that of the atom at its site's listed position, with a row for each direction of the field. An element's sites are numbered in the structure's order.", "The structure's stability wasn't tested in HSE06.", "The remaining notes are on the crystal's structure and ground state.", "In our tests on oxides, the gap in r²SCAN with a U missed measured ones by 0.5 eV on average, and was about as often too wide as too narrow.", "r²SCAN+U can choose the wrong magnetic order, or give one to a crystal that really has none."], "caution": "The crystal's structure or ground state is in some doubt; see the notes after the results.", "structure": {"cell": {"a": 5.175, "b": 2.913, "c": 5.134, "beta": 108.88}, "sites": [["Mg", "1a", 0, 0, 0], ["Co", "1g", 0.5, 0, 0.5], ["Mn", "1f", 0, 0.5, 0.5], ["O", "2m", 0.2075, 0, 0.71], ["O", "2n", 0.2221, 0.5, 0.2692]], "relaxed_in": "r²SCAN+U (U = 2.3 eV on Co and 1.7 eV on Mn)", "starting_structure": "a calculated one from the Materials Project"}, "values": {"electronic_permittivity": 4.46, "refractive_index": 2.11, "principal_refractive_indices": [1.826, 2.098, 2.377], "birefringence": 0.551, "reflectance_below_the_gap": 0.128, "electronic_polarisability_Å3_per_formula_unit": 9.37, "electronic_permittivity_tensor": [[4.36, 0, -0.21], [0, 5.65, 0], [-0.21, 0, 3.38]], "born_charges_e": [{"site": "Mg", "mean": 2.07, "tensor": [[1.18, 0, -0.31], [0, 1.95, 0], [-0.08, 0, 3.08]]}, {"site": "Co", "mean": 2.08, "tensor": [[3.05, 0, 0.54], [0, 2.07, 0], [0.18, 0, 1.13]]}, {"site": "Mn", "mean": 3.79, "tensor": [[3.15, 0, -0.82], [0, 6.17, 0], [-0.63, 0, 2.04]]}, {"site": "O1", "mean": -2.04, "tensor": [[-1.51, 0, 0.03], [0, -3.29, 0], [0, 0, -1.3]]}, {"site": "O2", "mean": -1.93, "tensor": [[-2.18, 0, 0.27], [0, -1.8, 0], [0.26, 0, -1.83]]}]}, "ground_state": {"method": "r²SCAN+U", "program": "dft", "energy_above_hull_meV_per_atom": 30, "magnetic_order": "antiferromagnetic"}, "notes_on_the_results": {"notes": ["The remaining notes are on the crystal's structure and ground state.", "In rougher runs, whose k-points may differ, another magnetic order lies only 0.5 meV per Co or Mn atom above the one that is given, and has a gap in r²SCAN+U that is about 0.3 eV narrower."]}, "run_times": {"this_property": ["HSE06 single point (14 atoms, 36 k-points, spin-polarised): 86 s on 16 vCPUs (AMD EPYC).", "HSE06 DFPT permittivity and Born charges with their ground state (14 atoms, 36 k-points, further k-points of its own for the field's response, spin-polarised): 6.3 min on 16 vCPUs (Intel Xeon).", "Together these used 2.1 vCPU-hours."]}}